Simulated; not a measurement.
{"material": "amorphous Be₀.₇Hf₀.₃O₁.₃ on GaN", "family": "amorphous insulators on GaN and silicon carbide", "design": {"channel": "GaN", "host": "Be", "guest": "Hf", "share": 0.3, "nitrogen": 0}, "what": "one cell of amorphous Be₀.₇Hf₀.₃O₁.₃", "formula": "Be38Hf16O70", "method": "Quenched from the melt with the learned potential PET-MAD, which also gave the vibrations, and relaxed with its cell in r²SCAN (our DFT code). The gap with vibrations is from one snapshot, so its difference from the gap at rest is noisy. A gap is at Γ. It passes over one filled level for every 20 anions, and up to as many empty ones that are spread over fewer than ten atoms. The optical permittivity is from r²SCAN in VASP.", "check_against_measurements": {"summary": "Barriers for holes were compared with 18 photoemission values from three groups, mostly of simple oxides on GaN. A change of insulator within one group's values was 0.63 eV off, against 1.03 eV for predicting no change, but among the metal oxides alone it was hardly better than predicting no change. Barriers for electrons failed the same check (1.6 eV off, no better than no change), and oxynitrides, the interface's own dipole and the other properties are unchecked.", "properties": {"barrier for holes": {"bar": "missed, with an error in a change of 0.63 eV, where 0.5 was allowed and predicting no change gives 1.03", "least_change_taken_as_resolved": "0.65 eV"}}, "failed": {"barrier for electrons": "an error in a change of 1.63 eV, against a bar of 0.50 and 1.60 for predicting no change"}}, "known_limit": "Against 12 measured cases on GaN and SiC, ten of this method's conduction edges were within about 0.8 eV, as often high as low. MgO's was about 3 eV too low, and that of an oxide of Al and Ti 1.5 eV too high. So a change in the barrier for electrons between insulators was no better than predicting none.", "caveats": ["By our own rule, a cell is partly crystallised if its cations' strongest Bragg peak is over half a perfect crystal's. Glassy ones have 0.15 to 0.4 of it, and some lie between.", "The hybrid's gaps of these glasses can miss those of real films by about 2 eV either way. Silica's is 9.9 eV against a measured 8.9 (Afanas'ev and Stesmans, 2000), and MgO's barriers on GaN are 2.3 eV for holes and 0.1 for electrons, against a measured 1.2 and 2.8 (Supardan and colleagues, 2019)."], "quench_ps": 14.7, "partly_crystallised": false, "density_g_cm3": 5.41, "optical_permittivity_zz": 3.236, "gap_ev": {"r2scan": 4.815, "hse06": 5.948, "dielectric_dependent_pbe0": 7.283, "dielectric_dependent_pbe0_with_vibrations": 7.225}, "cations": {"Be": {"anions_around": 3.579, "median_bond_angstrom": 1.608}, "Hf": {"anions_around": 6.375, "median_bond_angstrom": 2.099}}, "largest_force_left_ev_angstrom": 0.035, "structure_from_learned_potential": {"lattice_angstrom": [[11.003, 0.0, 0.0], [0.0, 11.003, 0.0], [0.0, 0.0, 11.003]], "sites_fractional": [["O", 0.6494, 0.5824, 0.987], ["O", 0.6478, 0.2559, 0.1769], ["O", 0.1226, 0.3144, 0.8047], ["O", 0.058, 0.3669, 0.032], ["Be", 0.5925, 0.1278, 0.7535], ["O", 0.7625, 0.054, 0.0489], ["Be", 0.9487, 0.805, 0.0314], ["O", 0.7078, 0.9953, 0.5362], ["Be", 0.3607, 0.7767, 0.9448], ["O", 0.4524, 0.4915, 0.7876], ["O", 0.1496, 0.6564, 0.2661], ["O", 0.8033, 0.9262, 0.2824], ["Be", 0.9447, 0.6296, 0.4252], ["O", 0.3252, 0.083, 0.6251], ["Be", 0.4412, 0.3664, 0.8406], ["O", 0.446, 0.1254, 0.0329], ["Be", 0.9371, 0.2904, 0.0358], ["Be", 0.4232, 0.2698, 0.0299], ["Be", 0.0219, 0.2116, 0.8194], ["Be", 0.4073, 0.1913, 0.6596], ["Hf", 0.5323, 0.6422, 0.8367], ["Hf", 0.6609, 0.4125, 0.0624], ["Be", 0.8922, 0.0485, 0.9815], ["Be", 0.5353, 0.3858, 0.5044], ["O", 0.3737, 0.0522, 0.2563], ["Be", 0.8309, 0.7893, 0.2278], ["Hf", 0.342, 0.012, 0.4558], ["O", 0.2307, 0.5345, 0.0911], ["Be", 0.0218, 0.221, 0.2633], ["O", 0.8011, 0.346, 0.9793], ["O", 0.2446, 0.0926, 0.8622], ["Be", 0.6909, 0.3464, 0.3008], ["O", 0.9828, 0.9429, 0.99], ["O", 0.869, 0.1943, 0.5628], ["Hf", 0.6466, 0.7494, 0.0819], ["O", 0.3647, 0.2036, 0.4211], ["Be", 0.3141, 0.0535, 0.9888], ["Be", 0.254, 0.2382, 0.8538], ["O", 0.1676, 0.907, 0.7396], ["O", 0.6132, 0.7437, 0.4843], ["O", 0.8085, 0.5903, 0.4523], ["O", 0.1065, 0.6738, 0.6683], ["Be", 0.9106, 0.2381, 0.4243], ["Be", 0.787, 0.2233, 0.9089], ["O", 0.3711, 0.9204, 0.9629], ["O", 0.684, 0.151, 0.853], ["O", 0.9128, 0.6611, 0.2733], ["O", 0.8201, 0.7911, 0.0822], ["O", 0.3538, 0.2844, 0.7533], ["O", 0.0003, 0.763, 0.4697], ["O", 0.1781, 0.32, 0.5465], ["Be", 0.2061, 0.3585, 0.6804], ["Hf", 0.662, 0.8956, 0.3938], ["O", 0.4331, 0.8865, 0.5957], ["O", 0.404, 0.3272, 0.1679], ["O", 0.6517, 0.8358, 0.905], ["O", 0.4006, 0.4238, 0.516], ["Hf", 0.4825, 0.2032, 0.2716], ["O", 0.9255, 0.1797, 0.9197], ["Hf", 0.4198, 0.7382, 0.4836], ["O", 0.2059, 0.009, 0.0926], ["Be", 0.3891, 0.509, 0.6496], ["Be", 0.044, 0.0444, 0.4161], ["Hf", 0.3375, 0.6554, 0.1646], ["O", 0.6941, 0.7223, 0.2602], ["Hf", 0.6907, 0.171, 0.5073], ["Hf", 0.0207, 0.8332, 0.6472], ["O", 0.2358, 0.7505, 0.0096], ["Be", 0.4378, 0.9211, 0.2275], ["O", 0.6924, 0.6686, 0.7464], ["O", 0.7834, 0.2561, 0.3631], ["O", 0.0202, 0.6839, 0.0504], ["O", 0.0406, 0.8802, 0.2047], ["O", 0.0113, 0.9908, 0.5398], ["O", 0.9519, 0.1117, 0.3428], ["O", 0.0326, 0.107, 0.7331], ["Hf", 0.3573, 0.9362, 0.7515], ["O", 0.3218, 0.834, 0.2025], ["Be", 0.1396, 0.0357, 0.7838], ["Be", 0.1631, 0.5844, 0.569], ["Be", 0.0215, 0.6592, 0.185], ["Be", 0.2244, 0.0763, 0.2281], ["O", 0.2601, 0.844, 0.4674], ["O", 0.3938, 0.7562, 0.8078], ["O", 0.1718, 0.0168, 0.36], ["Be", 0.2691, 0.8781, 0.0743], ["Be", 0.3522, 0.5124, 0.4037], ["O", 0.476, 0.8913, 0.3679], ["Be", 0.1434, 0.6357, 0.9976], ["O", 0.6403, 0.4303, 0.5796], ["O", 0.1299, 0.5502, 0.884], ["Be", 0.0733, 0.9581, 0.0954], ["O", 0.5522, 0.1914, 0.6334], ["O", 0.4774, 0.6239, 0.6179], ["O", 0.4254, 0.6127, 0.3204], ["Be", 0.0865, 0.387, 0.4582], ["Hf", 0.1241, 0.8208, 0.3496], ["O", 0.6247, 0.0827, 0.3401], ["Be", 0.9624, 0.1007, 0.6141], ["O", 0.2677, 0.6148, 0.4732], ["O", 0.5086, 0.0282, 0.802], ["Hf", 0.7923, 0.11, 0.2282], ["O", 0.459, 0.6917, 0.0246], ["O", 0.8735, 0.8271, 0.7443], ["Hf", 0.6772, 0.6013, 0.5761], ["O", 0.5747, 0.3139, 0.3921], ["Be", 0.7715, 0.5969, 0.3027], ["Hf", 0.2174, 0.3573, 0.1393], ["Hf", 0.5865, 0.0163, 0.9728], ["O", 0.2401, 0.501, 0.6762], ["Be", 0.2951, 0.3231, 0.4625], ["O", 0.0622, 0.5317, 0.4664], ["O", 0.2893, 0.2974, 0.9786], ["Be", 0.1704, 0.5565, 0.3713], ["Be", 0.1048, 0.4171, 0.9097], ["O", 0.0094, 0.3209, 0.3688], ["O", 0.5228, 0.3456, 0.9562], ["O", 0.5568, 0.9086, 0.1324], ["Be", 0.751, 0.7915, 0.7991], ["O", 0.1594, 0.2039, 0.2176], ["O", 0.9218, 0.2165, 0.154], ["O", 0.2456, 0.4326, 0.3355], ["O", 0.7146, 0.4748, 0.2353], ["Be", 0.1643, 0.5873, 0.76]]}, "structure_after_r2scan": {"lattice_angstrom": [[10.853, -0.047, -0.068], [-0.047, 11.14, 0.023], [-0.068, 0.023, 10.963]], "sites_fractional": [["O", 0.6464, 0.582, 0.993], ["O", 0.6495, 0.2554, 0.1787], ["O", 0.1188, 0.3152, 0.8037], ["O", 0.0582, 0.3682, 0.0321], ["Be", 0.5907, 0.1287, 0.7533], ["O", 0.7612, 0.053, 0.0515], ["Be", 0.9568, 0.8124, 0.0529], ["O", 0.7084, 0.0046, 0.5458], ["Be", 0.3582, 0.7768, 0.9431], ["O", 0.4501, 0.4917, 0.7895], ["O", 0.1492, 0.6528, 0.2621], ["O", 0.804, 0.924, 0.2916], ["Be", 0.9454, 0.6295, 0.4235], ["O", 0.3229, 0.0801, 0.6243], ["Be", 0.4349, 0.3674, 0.8429], ["O", 0.446, 0.1248, 0.0321], ["Be", 0.937, 0.2903, 0.0352], ["Be", 0.425, 0.2675, 0.0289], ["Be", 0.019, 0.2118, 0.8175], ["Be", 0.4029, 0.1915, 0.657], ["Hf", 0.531, 0.6415, 0.8404], ["Hf", 0.6605, 0.4123, 0.0642], ["Be", 0.8892, 0.0521, 0.9792], ["Be", 0.5379, 0.3855, 0.5063], ["O", 0.3753, 0.0507, 0.2587], ["Be", 0.8257, 0.7875, 0.2348], ["Hf", 0.3417, 0.0089, 0.4563], ["O", 0.2355, 0.5328, 0.0866], ["Be", 0.0248, 0.22, 0.2617], ["O", 0.8009, 0.348, 0.9803], ["O", 0.2425, 0.0946, 0.8636], ["Be", 0.6927, 0.3452, 0.3016], ["O", 0.9815, 0.9494, 0.9848], ["O", 0.8758, 0.1976, 0.563], ["Hf", 0.647, 0.7506, 0.0842], ["O", 0.3643, 0.2029, 0.423], ["Be", 0.3149, 0.0535, 0.9875], ["Be", 0.2505, 0.2381, 0.8527], ["O", 0.1651, 0.9072, 0.7425], ["O", 0.6182, 0.7484, 0.4917], ["O", 0.8086, 0.591, 0.4552], ["O", 0.1086, 0.674, 0.6646], ["Be", 0.9151, 0.2385, 0.4238], ["Be", 0.785, 0.2287, 0.9075], ["O", 0.3702, 0.9197, 0.9614], ["O", 0.6836, 0.1521, 0.8533], ["O", 0.9118, 0.6576, 0.2737], ["O", 0.8208, 0.7966, 0.0901], ["O", 0.348, 0.286, 0.7482], ["O", 0.0039, 0.7633, 0.4631], ["O", 0.1789, 0.3209, 0.5452], ["Be", 0.209, 0.358, 0.6802], ["Hf", 0.6646, 0.9017, 0.406], ["O", 0.4327, 0.8861, 0.5949], ["O", 0.4075, 0.3244, 0.1667], ["O", 0.6523, 0.8353, 0.9047], ["O", 0.4025, 0.4246, 0.5149], ["Hf", 0.4838, 0.2017, 0.274], ["O", 0.9233, 0.1834, 0.9193], ["Hf", 0.4219, 0.7385, 0.4832], ["O", 0.2086, 0.0102, 0.0913], ["Be", 0.3901, 0.5089, 0.6494], ["Be", 0.0441, 0.0408, 0.4162], ["Hf", 0.3359, 0.6562, 0.1635], ["O", 0.6918, 0.7179, 0.2617], ["Hf", 0.6931, 0.1776, 0.5107], ["Hf", 0.0216, 0.8316, 0.6434], ["O", 0.2319, 0.7519, 0.0087], ["Be", 0.4385, 0.92, 0.229], ["O", 0.6939, 0.666, 0.7523], ["O", 0.7859, 0.2562, 0.3638], ["O", 0.0153, 0.6797, 0.0502], ["O", 0.0391, 0.8743, 0.188], ["O", 0.0118, 0.9907, 0.5403], ["O", 0.9541, 0.1127, 0.3439], ["O", 0.0297, 0.1052, 0.7359], ["Hf", 0.3562, 0.9338, 0.7507], ["O", 0.3169, 0.8339, 0.2053], ["Be", 0.1357, 0.0333, 0.7889], ["Be", 0.164, 0.5846, 0.5668], ["Be", 0.0174, 0.6481, 0.1829], ["Be", 0.2263, 0.0768, 0.2269], ["O", 0.2588, 0.8416, 0.4644], ["O", 0.3909, 0.755, 0.8064], ["O", 0.1693, 0.0121, 0.3548], ["Be", 0.2676, 0.8778, 0.0741], ["Be", 0.3556, 0.5135, 0.4023], ["O", 0.4782, 0.8906, 0.3691], ["Be", 0.1379, 0.6368, 0.9937], ["O", 0.6434, 0.4316, 0.5828], ["O", 0.1263, 0.5499, 0.8813], ["Be", 0.0739, 0.9657, 0.0884], ["O", 0.5496, 0.1941, 0.6341], ["O", 0.4788, 0.6226, 0.6167], ["O", 0.4287, 0.6136, 0.3189], ["Be", 0.0873, 0.3874, 0.4561], ["Hf", 0.1261, 0.8189, 0.3389], ["O", 0.6261, 0.0839, 0.3441], ["Be", 0.9624, 0.0985, 0.6145], ["O", 0.2699, 0.6142, 0.4708], ["O", 0.5072, 0.0285, 0.8008], ["Hf", 0.7928, 0.1097, 0.23], ["O", 0.457, 0.6944, 0.0238], ["O", 0.8715, 0.826, 0.7364], ["Hf", 0.6789, 0.602, 0.581], ["O", 0.5766, 0.3132, 0.3948], ["Be", 0.7684, 0.5947, 0.3048], ["Hf", 0.2202, 0.3585, 0.139], ["Hf", 0.5855, 0.0141, 0.9724], ["O", 0.2394, 0.501, 0.6742], ["Be", 0.2974, 0.3224, 0.4632], ["O", 0.0624, 0.5307, 0.4643], ["O", 0.2914, 0.3009, 0.9745], ["Be", 0.1709, 0.5559, 0.3692], ["Be", 0.1031, 0.4175, 0.908], ["O", 0.0124, 0.3214, 0.3635], ["O", 0.5237, 0.3439, 0.955], ["O", 0.555, 0.9075, 0.1329], ["Be", 0.752, 0.79, 0.8009], ["O", 0.1635, 0.2035, 0.2157], ["O", 0.9232, 0.2136, 0.1524], ["O", 0.247, 0.435, 0.332], ["O", 0.714, 0.4728, 0.2388], ["Be", 0.1641, 0.5865, 0.7577]]}, "run_times": ["r²SCAN and HSE06 on the channel's crystal in our DFT code (4 atoms): 11 s on 16 vCPUs (Intel Xeon).", "melt, quench and vibrations of the glass with PET-MAD, 6 runs (124 atoms): 1,548 to 3,564 s each on 4 vCPUs (AMD EPYC, Intel Xeon).", "r²SCAN relaxation of the glass in our DFT code, 6 runs (124 atoms): 141 to 421 s each on 16 vCPUs (AMD EPYC, Intel Xeon).", "levels of the glass in our DFT code, once with HSE06 and twice with dielectric-dependent PBE0, 6 runs (124 atoms): 295 to 444 s each on 16 vCPUs (AMD EPYC).", "melt and quench of the insulator on the channel with PET-MAD, 10 runs (308 atoms): 1,004 to 3,912 s each on 16 vCPUs (AMD EPYC, Intel Xeon).", "r²SCAN relaxation of the stack in our DFT code, 10 runs (398 atoms): 371 to 1,036 s each on 16 vCPUs (AMD EPYC, Intel Xeon)."]}